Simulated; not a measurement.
{"formula": "CaHI", "space_group": "P4/nmm", "property": "electronic permittivity and Born charges", "method": {"name": "HSE06 perturbation theory, with the ions held, on the structure from r²SCAN+rVV10", "program": "dft", "known_error": "In our tests of HSE06 on 19 crystals without moments, the electronic permittivity was typically 2% from the measured one, and at worst 35% too low."}, "notes": ["The indices and the reflectance, at normal incidence, hold well below the gap and above the vibrations, and the polarisability is by Clausius and Mossotti's relation. A single permittivity is a mean over directions, and the single index and the reflectance follow from the mean electronic permittivity. The principal indices are listed lowest first, and the birefringence is their spread.", "Tensors have x along a and y in the plane of a and b, and a Born tensor is that of the atom at its site's listed position, with a row for each direction of the field.", "The structure's stability wasn't tested in HSE06.", "The values leave out spin–orbit coupling.", "The remaining notes are on the crystal's structure and ground state.", "The gap in r²SCAN+rVV10 is typically 20 to 30% too narrow, by our tests.", "With spin–orbit coupling a gap in r²SCAN+rVV10 is usually too narrow, so it needn't be nearer the real one than the gap without."], "structure": {"origin_choice": 2, "cell": {"a": 4.002, "c": 8.773}, "sites": [["Ca", "2c", 0.25, 0.25, 0.1382], ["H", "2a", 0.75, 0.25, 0], ["I", "2c", 0.25, 0.25, 0.6826]], "relaxed_in": "r²SCAN+rVV10", "starting_structure": "a measured one from the Crystallography Open Database"}, "values": {"electronic_permittivity": 4.13, "refractive_index": 2.03, "principal_refractive_indices": [2.003, 2.046, 2.046], "birefringence": 0.043, "reflectance_below_the_gap": 0.116, "electronic_polarisability_Å3_per_formula_unit": 8.56, "electronic_permittivity_tensor": [[4.18, 0, 0], [0, 4.18, 0], [0, 0, 4.01]], "born_charges_e": [{"site": "Ca", "mean": 2.19, "tensor": [[2.33, 0, 0], [0, 2.33, 0], [0, 0, 1.9]]}, {"site": "H", "mean": -0.99, "tensor": [[-1.01, 0, 0], [0, -1.01, 0], [0, 0, -0.95]]}, {"site": "I", "mean": -1.19, "tensor": [[-1.32, 0, 0], [0, -1.32, 0], [0, 0, -0.94]]}]}, "ground_state": {"method": "r²SCAN+rVV10", "program": "dft", "energy_above_hull_meV_per_atom": 0, "magnetic_order": "none"}, "notes_on_the_results": {"notes": ["The remaining notes are on the crystal's structure and ground state.", "Its volume ends 5% smaller than in the measured structure from which it began. The calculation leaves out thermal and zero-point expansion."]}, "run_times": {"this_property": ["HSE06 single point (6 atoms, 16 k-points): 5 s on 16 vCPUs (AMD EPYC).", "HSE06 DFPT permittivity and Born charges with their ground state (6 atoms, 16 k-points, 16-point k-mesh for the field's response in a reduced basis, 320-point k-mesh for the sum of the electric susceptibility, 3×3×3 k-mesh for the exact exchange in that response): 4.9 min on 32 vCPUs (AMD EPYC).", "Together these used 2.6 vCPU-hours."]}}